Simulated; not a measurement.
{"series": "Ions by the loss of F from AlF₃₋ₙ(NH2)ₙ, in the gas", "what_changes": "the number of F ligands that NH2 replaces, n", "about": "These values are gathered from the members' own records, and the series may have further members that aren't given here. A pair of members is compared in the methods that have both. The methods disagree on it if two put it in opposite orders, each by more than any stated margin, and it's otherwise too close to tell if one is within that margin. Signs are counted likewise. A percentage is null where the mean size is within the margin. Agreement between methods doesn't show that they're right.", "quantities": [{"quantity": "the threshold at 0 K of dissociative attachment, with the electron on what is lost, in eV", "methods_and_checks": ["A threshold is the least energy that an electron has to bring for the parts at rest, with no barrier or resonance calculated, and a negative one means that the step gives out energy. Single points in PySCF, in a triple-zeta basis with diffuse functions (quadruple zeta for CCSD(T)), on ωB97X-D3(BJ) structures, with a shared spin–orbit shift and, unless the value is vertical, zero-point energy. A member may never have been made. Each ion has the lowest form that any start reached. Other isomers weren't searched for, and may lie lower. Thresholds of attachment aren't checked against measurements."], "members": [{"member": "e⁻ + AlF3 → AlF2 + F⁻", "ωB97M-V": 3.31, "PBE0-D3(BJ)": 3.14, "r²SCAN-D4": 3.2, "B2GP-PLYP-D3(BJ)": 3.23, "CCSD(T)": 3.35}, {"member": "e⁻ + AlF2(NH2) → AlF(NH2) + F⁻", "ωB97M-V": 3.49, "PBE0-D3(BJ)": 3.29, "r²SCAN-D4": 3.34, "B2GP-PLYP-D3(BJ)": 3.38, "CCSD(T)": 3.48}, {"member": "e⁻ + AlF(NH2)2 → Al(NH2)2 + F⁻", "ωB97M-V": 3.62, "PBE0-D3(BJ)": 3.39, "r²SCAN-D4": 3.45, "B2GP-PLYP-D3(BJ)": 3.49, "CCSD(T)": 3.57}], "agreement": {"margin": 0.05, "all methods": {"on_each_member's_sign": {"agree": 3, "disagree": 0}, "on_each_pair's_order": {"agree": 3, "disagree": 0}}, "PBE0-D3(BJ) against ωB97M-V": {"on_each_member's_sign": {"agree": 3, "disagree": 0}, "on_each_pair's_order": {"agree": 3, "disagree": 0}, "mean_difference": -0.2, "mean_absolute_difference_as_percent_of_the_mean_size": 5.8, "mean_absolute_difference_in_changes_between_members_as_percent_of_their_mean_size": 19.4}, "r²SCAN-D4 against ωB97M-V": {"on_each_member's_sign": {"agree": 3, "disagree": 0}, "on_each_pair's_order": {"agree": 3, "disagree": 0}, "mean_difference": -0.143, "mean_absolute_difference_as_percent_of_the_mean_size": 4.1, "mean_absolute_difference_in_changes_between_members_as_percent_of_their_mean_size": 19.4}, "B2GP-PLYP-D3(BJ) against ωB97M-V": {"on_each_member's_sign": {"agree": 3, "disagree": 0}, "on_each_pair's_order": {"agree": 3, "disagree": 0}, "mean_difference": -0.107, "mean_absolute_difference_as_percent_of_the_mean_size": 3.1, "mean_absolute_difference_in_changes_between_members_as_percent_of_their_mean_size": 16.1}, "CCSD(T) against ωB97M-V": {"on_each_member's_sign": {"agree": 3, "disagree": 0}, "on_each_pair's_order": {"agree": 3, "disagree": 0}, "mean_difference": -0.00667, "mean_absolute_difference_as_percent_of_the_mean_size": 1.0, "mean_absolute_difference_in_changes_between_members_as_percent_of_their_mean_size": 29.0}}}, {"quantity": "the threshold at 0 K of dissociative ionisation, in eV", "methods_and_checks": ["A threshold is the least energy that an electron has to bring for the parts at rest, with no barrier or resonance calculated, and a negative one means that the step gives out energy. Single points in PySCF, in a triple-zeta basis with diffuse functions (quadruple zeta for CCSD(T)), on ωB97X-D3(BJ) structures, with a shared spin–orbit shift and, unless the value is vertical, zero-point energy. A member may never have been made. Each ion has the lowest form that any start reached. Other isomers weren't searched for, and may lie lower. The check that follows covers only the members that are marked as within it. On 16 measured thresholds of dissociative ionisation (of halomethanes, three hydrides and three carbonyls), ωB97M-V is off by a mean of 0.25 eV (2.1%), which passes the limit of 3% that was set beforehand, as do its trends."], "members": [{"member": "e⁻ + AlF3 → AlF2⁺ + F + 2 e⁻", "ωB97M-V": 15.22, "PBE0-D3(BJ)": 15.16, "r²SCAN-D4": 15.29, "B2GP-PLYP-D3(BJ)": 15.25, "CCSD(T)": 15.32}, {"member": "e⁻ + AlF2(NH2) → AlF(NH2)⁺ + F + 2 e⁻", "ωB97M-V": 14.28, "PBE0-D3(BJ)": 14.2, "r²SCAN-D4": 14.36, "B2GP-PLYP-D3(BJ)": 14.32, "CCSD(T)": 14.41}, {"member": "e⁻ + AlF(NH2)2 → Al(NH2)2⁺ + F + 2 e⁻", "ωB97M-V": 13.42, "PBE0-D3(BJ)": 13.32, "r²SCAN-D4": 13.5, "B2GP-PLYP-D3(BJ)": 13.45, "CCSD(T)": 13.57}], "agreement": {"margin": 0.05, "all methods": {"on_each_member's_sign": {"agree": 3, "disagree": 0}, "on_each_pair's_order": {"agree": 3, "disagree": 0}}, "PBE0-D3(BJ) against ωB97M-V": {"on_each_member's_sign": {"agree": 3, "disagree": 0}, "on_each_pair's_order": {"agree": 3, "disagree": 0}, "mean_difference": -0.08, "mean_absolute_difference_as_percent_of_the_mean_size": 0.6, "mean_absolute_difference_in_changes_between_members_as_percent_of_their_mean_size": 2.2}, "r²SCAN-D4 against ωB97M-V": {"on_each_member's_sign": {"agree": 3, "disagree": 0}, "on_each_pair's_order": {"agree": 3, "disagree": 0}, "mean_difference": 0.0767, "mean_absolute_difference_as_percent_of_the_mean_size": 0.5, "mean_absolute_difference_in_changes_between_members_as_percent_of_their_mean_size": 0.6}, "B2GP-PLYP-D3(BJ) against ωB97M-V": {"on_each_member's_sign": {"agree": 3, "disagree": 0}, "on_each_pair's_order": {"agree": 3, "disagree": 0}, "mean_difference": 0.0333, "mean_absolute_difference_as_percent_of_the_mean_size": 0.2, "mean_absolute_difference_in_changes_between_members_as_percent_of_their_mean_size": 0.6}, "CCSD(T) against ωB97M-V": {"on_each_member's_sign": {"agree": 3, "disagree": 0}, "on_each_pair's_order": {"agree": 3, "disagree": 0}, "mean_difference": 0.127, "mean_absolute_difference_as_percent_of_the_mean_size": 0.9, "mean_absolute_difference_in_changes_between_members_as_percent_of_their_mean_size": 2.8}}}, {"quantity": "the threshold at 0 K of dissociative attachment, with the electron on what remains, in eV", "methods_and_checks": ["A threshold is the least energy that an electron has to bring for the parts at rest, with no barrier or resonance calculated, and a negative one means that the step gives out energy. Single points in PySCF, in a triple-zeta basis with diffuse functions (quadruple zeta for CCSD(T)), on ωB97X-D3(BJ) structures, with a shared spin–orbit shift and, unless the value is vertical, zero-point energy. A member may never have been made. Each ion has the lowest form that any start reached. Other isomers weren't searched for, and may lie lower. Thresholds of attachment aren't checked against measurements."], "members": [{"member": "e⁻ + AlF3 → AlF2⁻ + F", "ωB97M-V": 4.56, "PBE0-D3(BJ)": 4.46, "r²SCAN-D4": 4.71, "B2GP-PLYP-D3(BJ)": 4.7, "CCSD(T)": 4.69}, {"member": "e⁻ + AlF2(NH2) → AlF(NH2)⁻ + F", "ωB97M-V": 5.29, "PBE0-D3(BJ)": 5.15, "r²SCAN-D4": 5.36, "B2GP-PLYP-D3(BJ)": 5.38, "CCSD(T)": 5.34}, {"member": "e⁻ + AlF(NH2)2 → Al(NH2)2⁻ + F", "ωB97M-V": 5.83, "PBE0-D3(BJ)": 5.67, "r²SCAN-D4": 5.86, "B2GP-PLYP-D3(BJ)": 5.89, "CCSD(T)": 5.83}], "agreement": {"margin": 0.05, "all methods": {"on_each_member's_sign": {"agree": 3, "disagree": 0}, "on_each_pair's_order": {"agree": 3, "disagree": 0}}, "PBE0-D3(BJ) against ωB97M-V": {"on_each_member's_sign": {"agree": 3, "disagree": 0}, "on_each_pair's_order": {"agree": 3, "disagree": 0}, "mean_difference": -0.133, "mean_absolute_difference_as_percent_of_the_mean_size": 2.6, "mean_absolute_difference_in_changes_between_members_as_percent_of_their_mean_size": 4.7}, "r²SCAN-D4 against ωB97M-V": {"on_each_member's_sign": {"agree": 3, "disagree": 0}, "on_each_pair's_order": {"agree": 3, "disagree": 0}, "mean_difference": 0.0833, "mean_absolute_difference_as_percent_of_the_mean_size": 1.6, "mean_absolute_difference_in_changes_between_members_as_percent_of_their_mean_size": 9.4}, "B2GP-PLYP-D3(BJ) against ωB97M-V": {"on_each_member's_sign": {"agree": 3, "disagree": 0}, "on_each_pair's_order": {"agree": 3, "disagree": 0}, "mean_difference": 0.0967, "mean_absolute_difference_as_percent_of_the_mean_size": 1.8, "mean_absolute_difference_in_changes_between_members_as_percent_of_their_mean_size": 6.3}, "CCSD(T) against ωB97M-V": {"on_each_member's_sign": {"agree": 3, "disagree": 0}, "on_each_pair's_order": {"agree": 3, "disagree": 0}, "mean_difference": 0.06, "mean_absolute_difference_as_percent_of_the_mean_size": 1.1, "mean_absolute_difference_in_changes_between_members_as_percent_of_their_mean_size": 10.2}}}]}